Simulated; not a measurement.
{"formula": "YP", "space_group": "Fm-3m", "property": "relaxed structure and formation energy", "method": {"name": "r²SCAN", "program": "dft", "known_error": "On compounds other than oxides and halides in our tests, it missed measured formation enthalpies by 0.06 eV per atom and volumes by 1.6% on average. Its competing phases and elements may have used any of our builds. Put on one zero, their energies agreed within 0.13 meV per atom in nine of ten, but about one magnetic run in fifty ended in another state."}, "notes": ["A learned potential took the relaxation's first steps, and DFT finished it. No distortion of lower symmetry was looked for, except any that an order of spins or orbitals brings, so the crystal may be unstable against one.", "The hull is built from a list of measured and predicted phases of these elements, in the same method. Most of those were relaxed by a learned potential and then loosely by DFT, which in a few left the potential's cell as it was.", "In our tests the cohesive energies of 22 transition metals missed by 0.4 eV per atom on average, and a compound carries its elements' errors in proportion.", "The states at the Fermi level are averaged over about 0.1 eV.", "The formation energy is relative to hcp Y (ferromagnetic in r²SCAN, unlike the real metal; the moments lower that metal by about 40 meV per Y atom) and black P (measured enthalpies usually start from red P or else from white P, which lies higher).", "Our list of phases has no other structure of this formula, so none was compared."], "structure": {"cell": {"a": 5.683}, "sites": [["Y", "4a", 0, 0, 0], ["P", "4b", 0.5, 0.5, 0.5]], "relaxed_in": "r²SCAN", "before_relaxation": {"source": "a measured one from the Crystallography Open Database", "space_group": "Fm-3m", "cell": {"a": 5.652}, "sites": [["Y", "4a", 0, 0, 0], ["P", "4b", 0.5, 0.5, 0.5]]}}, "values": {"formation_energy_eV_per_atom": -1.872, "energy_above_hull_meV_per_atom": 0, "cohesive_energy_eV_per_atom": 5.62, "band_gap_eV": 0.0, "states_at_fermi_level_per_eV_per_atom": 0.07, "unenhanced_sommerfeld_coefficient_mJ_per_K2_per_mol_of_atoms": 0.17, "density_g_per_cm3": 4.34, "volume_Å3_per_atom": 22.94, "magnetic_order": "none", "dimensions_of_bonding": 3, "is_polar": false, "nearest_neighbours_Å": {"Y–P": 2.84}, "neighbours": {"Y": "6 P at 2.84 Å [YP₆ octahedron]", "P": "6 Y at 2.84 Å"}, "lowest_mixture_of_other_formulas": [{"formula": "Y6P5", "space_group": "C2/m", "share_of_atoms": 0.786, "formation_energy_eV_per_atom": -1.709, "structure_is_from": "Alexandria"}, {"formula": "YP2", "space_group": "P2_1/c", "share_of_atoms": 0.214, "formation_energy_eV_per_atom": -1.209, "structure_is_by_analogy": true}], "energy_above_that_mixture_meV_per_atom": -270}, "measured": ["Measured at an unlisted temperature: a = 5.652 Å (Meng and Ren, Journal of Solid State Chemistry 95, 346, 1991; COD 1538593). The relaxed volume is 1.6% larger.", "Measured: band gap 1.0 eV.", "Measured: cohesive energy 1051 kJ/mol (heats of formation).", "Measured: density 4.32 g/cm³ (X-ray).", "Measured: density 4.388 g/cm³ (X-ray).", "Measured: formation enthalpy -73.7 kcal/mol, or -1.6 eV/atom (NaCl type).", "Measured: formation enthalpy -73.7 kcal/mol (NaCl type).", "Measured: volume 22.69 Å³/atom (diffraction)."], "notes_on_the_results": {"notes": ["Through its 6 P, Y shares edges with 12 Y, and corners with 6 Y (Y–P–Y 180°).", "The relaxed crystal is itself among the listed phases, one from the Materials Project, and the Materials Project or the COD lists a sample in its space group.", "No lower state came from starting with parallel spins.", "It has no gap, as the valence and conduction bands overlap, by at least 0.52 eV."]}, "run_times": {"relaxation_and_ground_state": ["r²SCAN single point, 4 runs (2 atoms): from 2 s to 5 s (both of those: 11×11×11 k-mesh, spin-polarised, light settings) on 4 vCPUs, summing to 12 s.", "r²SCAN relaxation, 2 runs (2 atoms, 4 steps): 6 s (2,000 k-points) and 8 s (17×17×17 k-mesh) on 4 vCPUs (Intel Xeon).", "r²SCAN single point with band energies, 3 runs (2 atoms, 1,024 k-points): from 3 s (bands at 11 k-points) to 7 s (bands at 467 k-points) on 4 vCPUs (Intel Xeon), summing to 15 s.", "Together these used 2.7 vCPU-minutes."]}}